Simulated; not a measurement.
{"formula": "WSe2", "space_group": "P6_3/mmc", "property": "the optical frequencies, with the atoms that move in each", "method": {"name": "lattice dynamics at Γ, starting from the crystal as relaxed in RPBE", "program": "our DFT code", "run_in": "RPBE", "as_run": ["Our DFT code calculated the vibrations at Γ by perturbation theory in RPBE, for the relaxed crystal."], "in_general": "The harmonic frequencies at the zone centre of the primitive cell are calculated in the ground state's own method and magnetic order, for a metal or an insulator. They leave out the longitudinal shift, anharmonicity and the rest of the zone, so they can't show that a crystal is stable. Against 15 or more crystals' measurements, r²SCAN's and HSE06's highest frequency was typically 2 or 3% off, more if soft. Our DFT code gives the force constants, or VASP the forces on displaced atoms, from which our own scripts take them. The scripts impose the crystal's symmetry and the acoustic sum rule, and find the modes."}, "notes": ["Our DFT code calculated the vibrations at Γ by perturbation theory in RPBE, for the relaxed crystal."], "caution": "Some of these results are doubtful; see the notes after them.", "structure": {"cell": {"a": 3.348, "c": 17.527}, "sites": [["W", "2c", "1/3", "2/3", 0.25], ["Se", "4f", "1/3", "2/3", 0.6542]], "relaxed_in": "RPBE", "starting_structure": "a measured one from the Crystallography Open Database"}, "values": {"lowest_optical_vibration_at_Γ_in_cm⁻¹": 0, "highest_vibration_at_Γ_without_the_longitudinal_shift_in_cm⁻¹": 294}, "notes_on_the_results": {"notes": ["Optical vibrations at Γ in cm⁻¹, each with the element that has the largest share of its kinetic energy: 0 (×2, 54% W), 5 (54% W), 166 (×2, 100% Se), 166 (×2, 100% Se), 235 (×2, 54% Se), 235 (×2, 54% Se), 239 (100% Se), 239 (100% Se), 294 (54% Se), 294 (54% Se). In a polar crystal these are the transverse frequencies.", "The lowest frequency is too near zero to tell whether the crystal would distort, since for such a vibration a real one under 20 cm⁻¹ can't be told from an imaginary one.", "Each element's frequency in cm⁻¹, if one of its atoms moved in every primitive cell, all in step, with the other atoms held, as a root mean square over sites and directions: W 174 and Se 191. That leaves out the forces between an atom and its own copies, the nearest 3.3 Å away, so an atom that moved alone could be far faster. The root mean square of all the frequencies at Γ, with the three acoustic ones as zero, is 185 cm⁻¹."], "on_the_method": {"caveats": ["The lowest frequency is too near zero to tell whether the crystal would distort, since for such a vibration a real one under 20 cm⁻¹ can't be told from an imaginary one.", "Its layers, chains or molecules are all but unbound in this functional, so its volume probably depends on where the relaxation stopped."]}}, "run_times": {"this_calculation": ["Our DFT code, RPBE DFPT Γ-point phonons with their ground state (6 atoms, 162 k-points): 26 s on 4 vCPUs (AMD EPYC).", "Our DFT code, RPBE DFPT Γ-point phonons with their ground state (6 atoms, 675 k-points): 19 s on 16 vCPUs (AMD EPYC).", "Together these used 6.8 vCPU-minutes."]}}